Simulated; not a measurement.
{"formula": "RbCmS2", "space_group": "P6_3/mmc", "property": "refractive index and optical absorption", "method": {"name": "r²SCAN+rVV10 by independent particles, moved to HSE06's gap, without excitons, local fields, phonons or spin–orbit coupling", "program": "dft", "known_error": "We have no test on magnets, and in our tests on 54 other crystals with direct gaps over 1.2 eV, it missed the refractive index measured below the gap by 3% on average."}, "notes": ["Spin–orbit coupling, which is left out, narrows the band gap by an estimated 0.15 eV, and may move the onsets by as much.", "The onsets share the error of HSE06's gap. We have no test on such magnets, and in our tests on four magnetic dioxides of actinides HSE06 missed the measured gap by 0.3 eV on average.", "The remaining notes are on the crystal's structure and ground state.", "Nearly all the compounds of Cm from which the hull is built are copies of like elements' compounds, so a missing competing phase is likelier than usual.", "The gap in r²SCAN+rVV10 is typically 20 to 30% too narrow, by our tests.", "With spin–orbit coupling a gap in r²SCAN+rVV10 is usually too narrow, so it needn't be nearer the real one than the gap without.", "r²SCAN+rVV10 can choose the wrong magnetic order, or give one to a crystal that really has none."], "caution": "Some of these results are doubtful; see the notes after them.", "values": {"refractive_index_at_long_wavelengths": 2.22, "electronic_permittivity": 4.94, "refractive_index_at_589_nm": 2.34, "refractive_index_at_589_nm_by_polarisation": {"across c": 2.4, "along c": 2.23}, "birefringence_at_long_wavelengths": 0.133, "birefringence_at_589_nm": 0.181, "abbe_number": 13, "onset_of_direct_absorption_at_1_per_μm_eV": 3.17, "onset_above_band_gap_eV": 0.05, "onset_of_direct_absorption_at_10_per_μm_eV": 3.46, "direct_absorption_at_589_nm_per_μm": 0, "efficiency_of_an_ideal_solar_cell_0.5_μm_thick_by_direct_absorption_percent": 2.9}, "structure": {"cell": {"a": 4.126, "c": 15.268}, "sites": [["Rb", "2c", "1/3", "2/3", 0.25], ["Cm", "2a", 0, 0, 0], ["S", "4f", "1/3", "2/3", 0.5986]], "relaxed_in": "r²SCAN+rVV10", "starting_structure": "a guess, made by putting other elements into another crystal's structure, with its cell estimated from like compounds, by learned potentials and a fit to DFT's volumes"}, "ground_state": {"method": "r²SCAN+rVV10", "program": "dft", "energy_above_hull_meV_per_atom": 0, "magnetic_order": "antiferromagnetic"}, "notes_on_the_results": {"notes": ["Every transition is moved up by 0.66 eV, which makes the least direct gap 3.12 eV, as in HSE06. That is also its band gap.", "The transition across r²SCAN+rVV10's least direct gap is allowed: its Kane energy 2|p|²/m is 1.03 eV, as a mean over polarisations (1.5 across c and 0.00 along c). That is summed over the 2 transitions within about 0.03 eV of the lowest.", "Some polarisation reaches 1 per μm at 3.13 eV, and at 3.40 eV all of them do, a spread of 0.27 eV. By axis, it is first reached at 3.15 eV across c and 3.40 eV along c.", "Up to 10 eV, the mean ε₂, smoothed by 0.1 eV, has peaks of 5.9 at 4.2 eV, 5.6 at 4.8 eV and 6.9 at 7.4 eV.", "Sunlight (AM1.5G) offers 1.3 mA/cm² above the band gap of 3.12 eV, of which a film 500 nm thick on a mirror, with no reflection at its front, absorbs 1.1. With only the radiative loss of a perfect absorber with that gap, a film's efficiency would be 2.9%.", "In a magnet one shift for all transitions is crude, and those within an ion's own shell, which colour many such crystals, are missing. If p, d or f levels of Cm form a band edge, spin–orbit coupling mixes them, which can shrink the spread between polarisations. r²SCAN+rVV10 misplaces the f levels of Cm, so the transitions from or to them are unreliable.", "The order of its spins splits polarisations that the given structure makes alike, so the spread of the onsets is unsure, and the birefringence may owe something to that order."]}, "run_times": {"this_property": ["HSE06 single point with band energies (16 atoms, 20 k-points, bands at 7 k-points, spin-polarised): 6.4 min on 16 vCPUs (Intel Xeon).", "r²SCAN+rVV10 single point with independent-particle optics, 2 runs (16 atoms, 150 k-points, spin-polarised): 32 s (1 k-point for the optics, 78 empty bands) and 22 min (128 empty bands, k·p interpolation between the k-points) on 16 vCPUs.", "Together these used 7.7 vCPU-hours."]}}